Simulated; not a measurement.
{"formula": "TiCuAu4", "space_group": "Pmmm", "property": "magnetic ground state among collinear orders", "method": {"name": "r²SCAN", "program": "dft", "known_error": "On metals with no moment on V to Ni or in an f shell in our tests, it told rightly whether a magnet has a net moment or is an antiferromagnet in 4 of 7, gave moments to 7 of 18 that have no magnetic order, and made weak magnets' moments several times too large. Its competing phases and elements may have used any of our builds. Put on one zero, their energies agreed within 0.13 meV per atom in nine of ten, but about one magnetic run in fifty ended in another state."}, "notes": ["The moments are spins alone, and a site's is that within a sphere whose radius is about 0.4 of its atom's shortest bond.", "The values with spin–orbit coupling rest on a further run, with no atom moved and the spins started along c. All the others leave it out.", "r²SCAN can give a metal moments that are too large, or that the real one lacks, and can choose the wrong order."], "caution": "Some of these results are doubtful; see the notes after them.", "structure": {"cell": {"a": 3.067, "b": 3.608, "c": 8.873}, "sites": [["Ti", "1a", 0, 0, 0], ["Cu", "1h", 0.5, 0.5, 0.5], ["Au", "2q", 0, 0, 0.3443], ["Au", "2t", 0.5, 0.5, 0.1648]], "relaxed_in": "r²SCAN", "starting_structure": "a calculated one from the Open Quantum Materials Database"}, "values": {"magnetic_order": "antiferromagnetic", "kind_of_order_is_decided_in_this_method": false, "net_moment_μB_per_formula_unit": 0.0, "site_moments_μB": {"Ti": [0.67, -0.67]}, "with_spin_orbit": {"sizes_of_spin_moments_μB": {"Ti": 0.6}}, "without_it_on_the_same_k_points": {"sizes_of_spin_moments_μB": {"Ti": 0.64}}, "list_of_orders_from_another_structure_or_filling": [{"order": "parallel spins", "energy_meV_per_magnetic_atom": 0}, {"order": "spins opposed in none of the Ti–Ti pairs at 3.28 Å, none at 4.64 Å and all at 9.11 Å", "energy_meV_per_magnetic_atom": 5.2}, {"order": "the ground state's order (spins opposed in 1/4 of the Ti–Ti pairs at 3.28 Å, half at 4.64 Å and none at 9.11 Å)", "energy_meV_per_magnetic_atom": 8.7}, {"order": "spins opposed in half of the Ti–Ti pairs at 3.28 Å, half at 4.64 Å and none at 9.11 Å", "energy_meV_per_magnetic_atom": 19.9}, {"order": "spins opposed in all of the Ti–Ti pairs at 3.28 Å, none at 4.64 Å and none at 9.11 Å (0.2 μB on Ti)", "energy_meV_per_magnetic_atom": 64}]}, "ground_state": {"method": "r²SCAN", "program": "dft", "energy_above_hull_meV_per_atom": 57}, "notes_on_the_results": {"notes": ["By their coarse meshes of k-points, the list's energies can be several meV off.", "The runs in the list of orders had another structure, spin state or filling of the orbitals than the ground state, so their energies don't measure the coupling of its spins.", "The crystal's relaxation began in space group P4/mmm with 6 atoms in the primitive cell, and didn't keep that symmetry.", "The magnetic order is undecided, since the lowest states are too close to rank with confidence. One of them has a net moment of 0.8 μB per formula unit, and the values are for another. Spins are parallel out to 3.07 Å, and opposed in half of the Ti–Ti pairs at 3.61 Å and in half at 4.74 Å. The spins form (010) layers 3.6 Å apart, two up and two down. In the usual tetragonal axes of the undistorted crystal, they are (100) layers.", "This is the lowest state found from nine collinear starts. The list's distances and energies, per Ti, are from rougher runs with fewer k-points, on the structure to which parallel spins first relaxed. With the two compared states relaxed and with the full k-points, this state lies 3.4 meV per Ti below parallel spins. The list leaves out further states, from +20 up.", "This order ends lower than in the list, after a relaxation that strains the crystal by up to 9.4%.", "Parallel spins gain 23 meV per Ti by a distortion that changes the crystal's symmetry, to which an opposed order led, and the comparison allows for that."]}}